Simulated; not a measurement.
{"material": "amorphous Zr₆₅W₁₄Cu₁₂Si₉", "nominal_atomic_percent": {"Cu": 12.0, "Si": 9.0, "W": 14.0, "Zr": 65.0}, "how_its_cells_were_made": "The learned potential PET-MAD-S 1.6 cooled 6 melts of about 100 atoms (starting temperature 2500 to 2900 K) at 28 to 31 K/ps, with its pressure corrected to DFT's, to 45% of their starting temperature, and then to 300 K in a few ps. VASP, in r²SCAN at one k-point, without spin, then relaxed each glass's atoms and volume at 0 K. So fast a quench leaves more disorder than a real glass has, and the composition may really crystallise or unmix.", "cell": "Number 4 of 6. One cell's values scatter about the glass's.", "atoms_in_the_cell": {"Cu": 12, "Si": 9, "W": 14, "Zr": 65}, "structure": {"method": "A learned potential's quench, relaxed in r²SCAN by VASP.", "cubic_cell_side_angstrom": 12.599, "positions_angstrom": {"Cu": [[7.81, 8.42, 0.88], [4.98, 2.67, 0.5], [7.79, 1.38, 12.29], [7.22, 3.38, 0.67], [6.87, 5.45, 5.18], [7.74, 11.56, 0.3], [8.5, 11.72, 7.48], [6.14, 0.01, 6.79], [8.99, 5.3, 3.54], [1.44, 10.11, 2.51], [11.89, 11.27, 3.15], [5.64, 1.18, 8.95]], "Si": [[5.38, 6.79, 10.14], [11.61, 10.85, 11.25], [5.99, 1.79, 4.77], [4.76, 3.3, 8.35], [4.04, 10.73, 10.63], [2.49, 8.41, 6.47], [8.01, 7.52, 6.17], [9.64, 7.62, 2.44], [2.56, 12.09, 11.87]], "W": [[1.36, 4.11, 2.55], [11.43, 4.31, 4.64], [9.13, 4.32, 8.92], [4.97, 12.03, 4.38], [4.9, 7.72, 1.66], [1.36, 1.48, 2.45], [11.89, 8.7, 2.4], [3.42, 4.77, 1.21], [2.21, 3.5, 7.98], [0.48, 0.44, 10.59], [9.55, 2.86, 1.77], [9.58, 6.78, 8.12], [10.37, 7.27, 12.56], [0.98, 3.11, 10.25]], "Zr": [[11.32, 5.38, 1.97], [9.14, 4.82, 6.23], [7.11, 8.54, 8.59], [2.42, 2.07, 0.03], [4.62, 4.12, 5.8], [3.8, 2.45, 3.21], [8.27, 0.95, 9.53], [11.02, 2.36, 9.57], [6.66, 9.98, 5.64], [12.52, 7.79, 7.55], [1.42, 3.07, 5.25], [1.37, 10.16, 10.24], [3.65, 12.29, 1.92], [11.62, 1.8, 3.6], [0.92, 5.14, 12.42], [9.52, 9.89, 3.92], [6.59, 3.3, 10.52], [7.08, 7.55, 3.47], [10.16, 0.43, 11.82], [8.31, 5.76, 1.04], [1.66, 7.14, 2.23], [1.33, 6.46, 9.68], [8.63, 10.44, 10.65], [6.6, 1.04, 2.19], [3.22, 7.13, 11.83], [10.8, 7.0, 4.93], [6.13, 11.2, 9.02], [3.12, 0.86, 9.58], [12.04, 2.46, 0.41], [10.91, 11.9, 8.84], [10.3, 1.99, 6.67], [12.09, 4.61, 7.44], [1.83, 12.2, 4.5], [3.71, 1.34, 6.46], [5.46, 0.13, 11.76], [3.81, 8.73, 8.93], [6.18, 4.3, 2.92], [0.3, 9.28, 4.94], [3.54, 4.17, 10.68], [8.6, 2.7, 4.2], [3.84, 5.91, 3.66], [5.96, 9.06, 11.7], [10.84, 8.55, 9.95], [8.07, 12.47, 4.92], [7.18, 2.61, 7.15], [0.92, 10.81, 7.41], [3.47, 5.95, 7.85], [6.68, 5.54, 8.1], [6.38, 10.47, 2.38], [3.21, 9.72, 0.58], [5.69, 5.56, 12.58], [8.2, 6.66, 10.71], [10.07, 9.96, 0.75], [0.31, 11.92, 0.79], [1.29, 6.12, 5.34], [3.82, 10.89, 6.72], [5.1, 7.5, 6.01], [0.25, 8.36, 12.36], [9.94, 9.46, 6.99], [11.2, 11.94, 5.66], [3.73, 9.36, 3.83], [9.53, 3.71, 11.84], [11.24, 5.6, 10.41], [0.69, 1.23, 7.66], [9.6, 0.07, 2.16]]}}, "density": {"method": "The volume that VASP's r²SCAN gave after the learned potential's quench.", "known_error": "Against 31 measured amorphous metals it was 3% high on average, and its root-mean-square error in a change was 9%.", "g_per_cm3": 7.9}, "resistivity": {"method": "Calculated by the Kubo–Greenwood formula, in r²SCAN without spin, by our plane-wave PAW DFT code, at 500 eV on a shifted 3×3×3 mesh. The formula's delta function is broadened to a half-width of 0.1 eV at 1/e of its height. The conductivity is averaged over the axes. The structure is VASP's relaxed one, with no thermal motion, so the temperature enters only by the Fermi function. Spin–orbit coupling, localisation beyond the cell, and a real sample's impurities, voids and surfaces are left out.", "known_error": "It narrowly missed our bar on 93 measured amorphous metals with under 40% of Mn, Fe and Co. It was about 10% low on average, and the root-mean-square error of the logarithm was 26% (32% among films), against 53% for one constant. By a split made afterwards, the 71 that are based on transition metals give 21% against 28%, with 83% of clearly different pairs in the right order, where our bar is 85%. All ten that measure over 300 µΩ cm came out at 0.4 to 0.7 of that. Only one of the 93 held nitrogen, and none was a boride or phosphide of an early transition metal.", "cautions": ["Some of these results are doubtful; see the notes after them."], "at_300_k_microohm_cm": 176.0, "at_other_broadenings_microohm_cm": {"0.05 eV": 190.0, "0.2 eV": 171.0, "0.4 eV": 163.0}, "notes_on_the_results": {"cautions": ["In this cell, the program found no broadening at which the conductivity is level at 300 K.", "Among the checked alloys that were calculated at 100 to 200 µΩ cm, one constant did as well as this method (22%), so a small difference from another such alloy may not be real."]}}, "density_of_states": {"method": "Our sums over the same levels, in r²SCAN without spin, by our plane-wave PAW DFT code, each broadened by exp(−x²/s²) with s = 0.15 eV, and counting both spins.", "known_error": "It wasn't checked against measurements. A measured Sommerfeld coefficient is larger than the bare one, by the electrons' coupling to vibrations and spins.", "at_the_fermi_level_per_ev_and_atom": 0.88}, "run_times": ["r²SCAN ground state and Kubo–Greenwood sums in our DFT code (100 atoms): 311 s on 16 vCPUs (AMD EPYC)."]}